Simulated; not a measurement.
{"formula": "SrIrInGa", "space_group": "R3m", "property": "relaxed structure and formation energy", "method": {"name": "r²SCAN", "program": "dft", "known_error": "On alloys and other crystals with few anions or none in our tests, it missed measured formation enthalpies by 0.05 eV per atom and volumes by 1.5% on average. Its competing phases and elements may have used any of our builds. Put on one zero, their energies agreed within 0.13 meV per atom in nine of ten, but about one magnetic run in fifty ended in another state."}, "notes": ["A learned potential took the relaxation's first steps, and DFT finished it. No distortion of lower symmetry was looked for, except any that an order of spins or orbitals brings, so the crystal may be unstable against one.", "The values with spin–orbit coupling rest on a further run, with no atom moved. All the others leave it out.", "The hull is built from a list of measured and predicted phases of these elements, in the same method. Most of those were relaxed by a learned potential and then loosely by DFT, which in a few left the potential's cell as it was.", "In our tests the cohesive energies of 22 transition metals missed by 0.4 eV per atom on average, and a compound carries its elements' errors in proportion.", "The states at the Fermi level are averaged over about 0.1 eV.", "The formation energy is relative to fcc Sr (ferromagnetic in r²SCAN, unlike the real metal; the moments lower that metal by about 8 meV per Sr atom), fcc Ir, tetragonal In and α-Ga.", "Our list of phases has no other structure of this formula, so none was compared."], "structure": {"cell": {"a": 4.404, "c": 17.309}, "sites": [["Sr", "3a", 0, 0, 0], ["Ir", "3a", 0, 0, 0.1989], ["In", "3a", 0, 0, 0.8014], ["Ga", "3a", 0, 0, 0.5469]], "relaxed_in": "r²SCAN", "before_relaxation": {"source": "a calculated one from the Alexandria database", "space_group": "R3m", "cell": {"a": 4.452, "c": 17.253}, "sites": [["Sr", "3a", 0, 0, 0], ["Ir", "3a", 0, 0, 0.199], ["In", "3a", 0, 0, 0.8005], ["Ga", "3a", 0, 0, 0.5477]]}}, "values": {"formation_energy_eV_per_atom": -0.519, "energy_above_hull_meV_per_atom": 135, "cohesive_energy_eV_per_atom": 4.06, "band_gap_eV": 0.0, "states_at_fermi_level_per_eV_per_atom": 0.35, "unenhanced_sommerfeld_coefficient_mJ_per_K2_per_mol_of_atoms": 0.81, "density_g_per_cm3": 7.96, "volume_Å3_per_atom": 24.23, "magnetic_order": "none", "formation_energy_with_spin_orbit_eV_per_atom": -0.513, "band_gap_with_spin_orbit_eV": 0.0, "states_at_fermi_level_with_spin_orbit_per_eV_per_atom": 0.35, "dimensions_of_bonding": 3, "is_polar": true, "nearest_neighbours_Å": {"Ir–Ga": 2.56, "Ir–In": 2.77, "Sr–Ga": 3.28}, "neighbours": {"Sr": "3 Ga at 3.28 Å, 4 In (1 at 3.44 and 3 at 3.45 Å) and 4 Ir (1 at 3.44 and 3 at 3.45 Å)", "Ir": "3 Ga at 2.56 Å, 3 In at 2.77 Å and 4 Sr (1 at 3.44 and 3 at 3.45 Å)", "In": "3 Ir at 2.77 Å, 3 Ga at 2.89 Å and 4 Sr (1 at 3.44 and 3 at 3.45 Å)", "Ga": "3 Ir at 2.56 Å, 3 In at 2.89 Å and 3 Sr at 3.28 Å"}, "lowest_mixture_of_other_formulas": [{"formula": "SrIr2Ga2", "space_group": "Fddd", "share_of_atoms": 0.625, "formation_energy_eV_per_atom": -0.674, "structure_is_by_analogy": true}, {"formula": "SrIn2", "space_group": "P6_3/mmc", "share_of_atoms": 0.375, "formation_energy_eV_per_atom": -0.621, "structure_is_from": "the Materials Project"}], "energy_above_that_mixture_meV_per_atom": 135}, "notes_on_the_results": {"notes": ["No lower state came from starting with parallel or opposed spins."]}, "run_times": {"relaxation_and_ground_state": ["The learned potential PET-MAD, first guess at the structure, which DFT may not use (4 atoms): 14 s on 4 vCPUs (AMD EPYC).", "r²SCAN single point, 8 runs: from 5 s (4 atoms, 320 k-points, light settings) to 27 s (8 atoms, 160 k-points, spin-polarised, light settings) on 4 vCPUs (Intel Xeon), summing to 96 s.", "r²SCAN single point (8 atoms, 196 k-points, spin-polarised, light settings): 11 s on 16 vCPUs (Intel Xeon).", "r²SCAN relaxation (4 atoms, 500 k-points, 5 steps): 22 s on 4 vCPUs (Intel Xeon).", "r²SCAN relaxation (4 atoms, 2,560 k-points, 5 steps): 25 s on 16 vCPUs (Intel Xeon).", "r²SCAN single point with band energies (4 atoms, 500 k-points, bands at 264 k-points): 20 s on 4 vCPUs (Intel Xeon).", "r²SCAN single point with density of states (4 atoms, 1,568 k-points): 30 s on 4 vCPUs (Intel Xeon).", "r²SCAN+SOC single point with density of states (4 atoms, 1,568 k-points): 14 s on 16 vCPUs (AMD EPYC).", "Together these used 25 vCPU-minutes."]}}